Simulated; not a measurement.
{"formula": "Rb3NaIrO4", "space_group": "C2/c", "property": "refractive index and optical absorption", "method": {"name": "r²SCAN by independent particles, moved to HSE06's gap, without excitons, local fields, phonons or spin–orbit coupling", "program": "dft", "known_error": "We have no test on magnets, and in our tests on 54 other crystals with direct gaps over 1.2 eV, it missed the refractive index measured below the gap by 3% on average."}, "notes": ["Spin–orbit coupling, which is left out, may change the gap and this spectrum.", "The onsets share the error of HSE06's gap. In our one test on a magnet of a 4d or 5d metal HSE06's gap was about 2 eV wider than the measured one, and in 44 magnetic insulators of 3d metals it missed by 0.7 eV on average.", "Coordinates of k are in the reciprocal axes of the conventional cell.", "The remaining notes are on the crystal's structure and ground state.", "With spin–orbit coupling a gap in r²SCAN is usually too narrow, so it needn't be nearer the real one than the gap without.", "The magnetic orders were compared without spin–orbit coupling, which is strong on Ir, and can change which is lowest.", "r²SCAN can choose the wrong magnetic order, or give one to a crystal that really has none."], "caution": "Some of these results are doubtful; see the notes after them.", "structure": {"cell": {"a": 10.352, "b": 10.65, "c": 6.807, "beta": 94.34}, "sites": [["Rb", "4e", 0, 0.0991, 0.25], ["Rb", "8f", 0.1599, 0.4302, 0.407], ["Na", "4e", 0, 0.7789, 0.25], ["Ir", "4c", 0.25, 0.25, 0], ["O", "8f", 0.0844, 0.3271, 0.0198], ["O", "8f", 0.1647, 0.103, 0.8929]], "relaxed_in": "r²SCAN", "starting_structure": "a guess, made by putting other elements into another crystal's structure, and relaxing or resizing it with learned potentials"}, "values": {"refractive_index_at_long_wavelengths": 1.84, "electronic_permittivity": 3.39, "refractive_index_at_589_nm": 1.93, "refractive_index_at_589_nm_by_polarisation": {"at 4° from c": 1.76, "along b": 1.97, "nearly perpendicular to the bc plane": 2.05}, "birefringence_at_long_wavelengths": 0.223, "birefringence_at_589_nm": 0.289, "abbe_number": null, "onset_of_direct_absorption_at_1_per_μm_eV": 2.54, "onset_above_band_gap_eV": 0.03, "onset_of_direct_absorption_at_10_per_μm_eV": 3.08, "direct_absorption_at_589_nm_per_μm": 0, "efficiency_of_an_ideal_solar_cell_0.5_μm_thick_by_direct_absorption_percent": 5.8}, "ground_state": {"method": "r²SCAN", "program": "dft", "energy_above_hull_meV_per_atom": 2, "magnetic_order": "antiferromagnetic"}, "notes_on_the_results": {"notes": ["Every transition is moved up by 1.32 eV, which makes the least direct gap 2.54 eV, as in HSE06. The band gap in HSE06 is 2.51 eV, and without phonons nothing is absorbed between the two.", "The transition across r²SCAN's least direct gap, at the zone-boundary point k = (0.5, 0.5, −0.5), is forbidden or nearly so: its Kane energy 2|p|²/m is under 0.01 eV. No transition at that point up to 3.0 eV higher has a mean Kane energy of 1 eV.", "Up to 10 eV, the mean ε₂, smoothed by 0.1 eV, has 7 peaks, of which the lowest in energy and the most prominent are 0.53 at 3.1 eV, 5.7 at 4.2 eV, 3.6 at 5.1 eV and 3.2 at 9.7 eV.", "The mean index rises by 0.2323 from 656 to 486 nm, for an Abbe number of 4.0, which doesn't count, since the crystal absorbs at or near those wavelengths.", "Sunlight (AM1.5G) offers 6.1 mA/cm² above the band gap of 2.51 eV, of which a film 500 nm thick on a mirror, with no reflection at its front, absorbs 2.9. With only the radiative loss of a perfect absorber with that gap, a film's efficiency would be 5.8%. That is as uncertain as the absorption near the edge.", "The shift exceeds the gap that it corrects, so the strength of the absorption near the edge is uncertain. Where that absorption is strong, the index is uncertain too, even at long wavelengths. In a magnet one shift for all transitions is crude, and those within an ion's own shell, which colour many such crystals, are missing. If p, d or f levels of Ir form a band edge, spin–orbit coupling mixes them, which can brighten a weak or forbidden transition, though not one that parity forbids.", "The remaining notes are on the crystal's structure and ground state.", "Without a U, the gap in r²SCAN of a compound with moments on an open d shell can be several times too narrow."]}, "run_times": {"this_property": ["HSE06 single point with band energies (18 atoms, 3×3×3 k-mesh, bands at 5 k-points, spin-polarised): 35 s on 16 vCPUs (AMD EPYC).", "r²SCAN single point with independent-particle optics (18 atoms, 120 k-points, 60-point k-mesh for the optics, 159 bands, k·p interpolation between the k-points, spin-polarised): 62 s on 16 vCPUs (AMD EPYC).", "r²SCAN single point with independent-particle optics (18 atoms, 120 k-points, 1 k-point for the optics, 36 empty bands, spin-polarised): 52 s on 16 vCPUs (AMD EPYC).", "Together these used 40 vCPU-minutes."]}}